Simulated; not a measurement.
{"formula": "LaTiN2", "space_group": "P4/nmm", "property": "orbital make-up of the electronic states", "method": {"name": "r²SCAN, with Löwdin's projections of the states", "program": "our DFT code", "known_error": "In our tests on 61 crystals, our DFT code and VASP agreed within 0.05 eV on a centre and 1 point on a share nine times in ten, but another choice of orbitals often changes a share by 10 to 60% of itself, and typically moves a centre by 0.1 eV, or by 0.3 for an early metal's d and 0.7 for a metal's p."}, "notes": ["Our DFT code projects the states on free atoms' orbitals, made orthogonal by Löwdin's method, and our own script averages over energy, so counts and shares are approximate.", "A shell's centre is the mean energy of the middle 80% of its filled states, over all its element's atoms, and its marks are the means around their 10% and 90% points. Its count includes its share of the bonds, so a formally empty shell has one too.", "What a shell has below the lowest energy that is counted, as in the 2s bands of N, O and F, is left out, so its count can be short.", "Energies are from the Fermi level, and states are counted down to −12 eV. A shell may have gaps between its marks, so its centre is a mean and needn't be a level. Weight in a distant band can pull a mark far out, and the centre too.", "Densities of states are of both spins, and are converged to about 5%, except beside narrow peaks and in dips. Those at the Fermi level are averaged over about 0.1 eV, so beside a steep edge they take in its tail.", "The rest of the states lies in shells that aren't named, such as most elements' outer s, or in no orbital, as between the atoms. Most metals' empty p shells aren't projected on, so their neighbours' counts and shares take in part of that weight.", "The d shell of La is wide enough to take in part of the neighbours' states, so its weight in the filled states and at the Fermi level can be too high.", "The f shell of La is empty in the free atom, so its count is mixed in from other states, and its weight in the filled states and at the Fermi level depends much on the projection."], "values": {"filled_shells": {"La 5d": {"electrons_per_atom": 1.7, "centre_eV": -2.86, "lower_mark_eV": -5.1, "upper_mark_eV": -0.2}, "La 4f": {"electrons_per_atom": 0.2, "centre_eV": -2.68, "lower_mark_eV": -4.5, "upper_mark_eV": -0.2}, "Ti 3d": {"electrons_per_atom": 2.3, "centre_eV": -4.56, "lower_mark_eV": -6.2, "upper_mark_eV": -1.3}, "N 2p": {"electrons_per_atom": 4.1, "centre_eV": -4.36, "lower_mark_eV": -6.0, "upper_mark_eV": -3.0}}, "states_at_the_fermi_level_per_eV_per_atom": 0.33, "mean_states_per_eV_per_atom_in_ranges_from_the_fermi_level": {"−1.5 to 0 eV": 0.17, "−0.3 to 0 eV": 0.37, "0 to 0.3 eV": 0.31, "0 to 1.5 eV": 0.73}, "shares_at_the_fermi_level_percent": {"La 5d": 44, "Ti 3d": 37, "N 2p": 9, "La 4f": 7, "the rest": 3}, "states_at_the_fermi_level_per_eV_per_atom_of_its_element": {"La 5d": 0.58, "La 4f": 0.095, "Ti 3d": 0.49, "N 2p": 0.057}}, "structure": {"origin_choice": 2, "cell": {"a": 3.839, "c": 7.793}, "sites": [["La", "2c", 0.25, 0.25, 0.3472], ["Ti", "2c", 0.25, 0.25, 0.914], ["N", "2a", 0.75, 0.25, 0], ["N", "2c", 0.25, 0.25, 0.6702]], "relaxed_in": "r²SCAN", "starting_structure": "a calculated one from the Alexandria database"}, "ground_state": {"method": "r²SCAN", "program": "our DFT code", "energy_above_hull_meV_per_atom": 56, "magnetic_order": "none"}, "notes_on_the_results": {"notes": ["Within 1.5 eV of the Fermi level the density of states, per eV and atom and averaged over about 0.1 eV, is highest (1.47) at +1.40 eV. Unaveraged, it is under 0.002, as in a gap or a very light band, from about −2.36 to −1.26 eV."]}, "run_times": {"this_property": ["Our DFT code, r²SCAN single point with density of states (8 atoms, 405 k-points, 2,601-point k-mesh for the density of states): 12 s on 16 vCPUs (AMD EPYC)."]}}